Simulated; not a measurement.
{"formula": "Ba4MnSn3O12", "space_group": "Im-3m", "property": "surface energy and band edges", "of": {"face": "(1 1 0)", "terminations": ["half a plane of O, with Ba2MnSnO2 at 1.42 Å beneath it as cut", "half a plane of O, with Ba2Sn2O2 at 1.47 Å beneath it as cut"]}, "method": {"name": "r²SCAN+U (U = 1.7 eV on Mn) on a slab, with HSE06 for the band edges that are marked so", "program": "dft", "known_error": "Magnets with a gap are untested, and on ten faces of other crystals ionisation energies were on average 0.8 eV too low in r²SCAN and 0.4 eV off in HSE06, and up to 1.7 and 1.1 too low. No slab in those tests had a U."}, "notes": ["The slab was started in the crystal's magnetic order, and no other was tried at the face.", "The band edges are the crystal's own, and leave out the face's states in the gap, which either side may hold.", "The moments are sizes, for each element's outermost atoms, however deep those lie. Each is within a sphere whose radius is about 0.4 of its atom's shortest bond, so a change in that bond at the face changes the value by that alone.", "The cut leaves half of one plane on each side, and a face that ends in a whole plane can have very different values.", "The slab's two sides differ, so its energy and stress are their means, and any pair of numbers is in the order of the terminations.", "With a U, the d or f electrons at a face may have several states, and no other was sought.", "The slab is bare and stoichiometric. A learned potential (PET-OMat) chose its cut and starting positions, from which r²SCAN+U relaxed it, with its middle held. A reconstruction may have been missed.", "The values leave out spin–orbit coupling.", "The remaining notes are on the crystal's structure and ground state.", "In our tests on oxides, the gap in r²SCAN with a U missed measured ones by 0.5 eV on average, and was about as often too wide as too narrow.", "r²SCAN+U can choose the wrong magnetic order, or give one to a crystal that really has none."], "caution": "The crystal's structure or ground state is in some doubt; see the notes after the results.", "structure": {"cell": {"a": 8.154}, "sites": [["Ba", "8c", 0.25, 0.25, 0.25], ["Mn", "2a", 0, 0, 0], ["Sn", "6b", 0, 0.5, 0.5], ["O", "12d", 0.25, 0, 0.5], ["O", "12e", 0.2413, 0, 0]], "relaxed_in": "r²SCAN+U (U = 1.7 eV on Mn)", "starting_structure": "a calculated one from the Alexandria database", "slab": {"atoms": 60, "thickness_A": 17.3, "surface_cell": {"a": 7.06, "b": 7.06, "gamma": 109.5}}}, "values": {"mean_surface_energy_J_per_m2": 1.4, "ionisation_energy_eV": [6.22, 6.71], "electron_affinity_eV": [4.61, 5.1], "ionisation_energy_hse06_eV": [6.98, 7.5], "electron_affinity_hse06_eV": [4.32, 4.84], "filled_surface_states_above_valence_top_eV": 0.43, "mean_tensile_surface_stress_averaged_over_directions_N_per_m": 0.0, "outer_atoms_move_out_from_slab_middle_A": [{"O": {"least": -0.36, "greatest": -0.16}}, {"O": -0.26}], "moment_within_spheres_of_topmost_atoms_μB": [{"Mn": 2.45}, {"Mn": 2.68}], "their_moment_within_spheres_in_the_crystal_μB": [{"Mn": 2.73}, {"Mn": 2.73}]}, "ground_state": {"method": "r²SCAN+U", "program": "dft", "energy_above_hull_meV_per_atom": 41, "magnetic_order": "ferromagnetic", "kind_of_order_is_decided_in_this_method": false}, "notes_on_the_results": {"notes": ["The cut breaks 25.5 Ba–O (2.88 Å), 6.4 Sn–O (2.04 to 2.11 Å) and 2.1 Mn–O (1.97 Å) bonds per nm², for the two new faces together.", "The remaining notes are on the crystal's structure and ground state.", "The magnetic order is undecided, since the lowest states are too close to rank with confidence. The spins lie 7.1 Å or more apart and hardly couple, so they would be paramagnetic at all but the lowest temperatures.", "The gap depends on the order: in r²SCAN+U and on the same k-points, another state, with opposed spins and no net moment, has a gap that is 0.14 eV wider."]}, "run_times": {"this_property": ["The learned potential PET-OMat, first guess at the structure, which DFT may not use (20 atoms): 9 s on 4 vCPUs (AMD EPYC).", "The learned potential PET-OMat, screening and relaxations of candidate slabs, 5 runs: from 41 s (at most 96 atoms, 1 face) to 3.6 min (at most 200 atoms, 4 faces) on 16 vCPUs, summing to 9.1 min.", "r²SCAN+U single point, 15 runs (spin-polarised): from 18 s (40 atoms, 4 k-points, cell with vacuum) to 5.4 min (120 atoms, 12 k-points, cell with vacuum) on 16 vCPUs (AMD EPYC), summing to 28 min.", "r²SCAN+U single point, 4 runs (20 atoms, spin-polarised): from 14 s (54 k-points) to 47 s (144 k-points) on 4 vCPUs (AMD EPYC), summing to 1.8 min.", "r²SCAN+U relaxation in a fixed cell, 6 runs (spin-polarised, cell with vacuum): from 41 s (40 atoms, 9 k-points, 6 steps) to 6.8 min (120 atoms, 8 k-points, 7 steps) on 16 vCPUs (AMD EPYC), summing to 15 min.", "r²SCAN+U single point with band energies, 3 runs (spin-polarised, cell with vacuum): from 98 s (60 atoms, 9 k-points, bands at 13 k-points) to 12 min (120 atoms, 12 k-points, bands at 17 k-points) on 16 vCPUs (AMD EPYC), summing to 17 min.", "r²SCAN+U single point with band energies (20 atoms, 3×3×3 k-mesh, bands at 1 k-point, spin-polarised): 10 s on 4 vCPUs (AMD EPYC).", "HSE06 single point with band energies (20 atoms, 3×3×3 k-mesh, bands at 2 k-points, spin-polarised): 33 s on 16 vCPUs (AMD EPYC).", "HSE06 single point, 3 runs (spin-polarised, cell with vacuum): from 1.7 min (40 atoms, 4 k-points) to 13 min (80 atoms, 6 k-points) on 16 vCPUs (AMD EPYC), summing to 17 min.", "Together these used 23 vCPU-hours.", "These runs were for 3 cuts of its faces together."]}}